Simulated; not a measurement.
{"series": "Binding of C₃H₆NO₂⁻, to give M(III) with 1 × β-alaninate, at a net charge of +2", "what_changes": "the element M", "about": "These values are gathered from the members' own records, and the series may have further members that aren't given here. A pair of members is compared in the methods that have both. The methods disagree on it if two put it in opposite orders, each by more than any stated margin, and it's otherwise too close to tell if one is within that margin. Signs are counted likewise. A percentage is null where the mean size is within the margin. Agreement between methods doesn't show that they're right.", "quantities": [{"quantity": "log₁₀ K of binding, with 12 outer waters", "methods_and_checks": ["Single points in def2-TZVPD and SMD water, with any CCSD(T) in a local approximation (DLPNO) and near its basis limit, on B3LYP-D4's structures and vibrations of the lowest forms that a learned potential proposed, at 25 °C. Any CCSD(T) has ωB97M-V's outer waters. All methods share their arrangements, which scatter by about 6 kJ/mol a solute, so small differences between members may be chance. Against 553 binding constants that were measured, or follow from measured constants, ωB97M-V's values with 12 outer waters were 2.5 powers of ten off on average (50% of their mean size), with a mean error of +1.8. The other methods' average misses were: PBE0-D3(BJ) 3.3, r²SCAN-D4 2.9, CCSD(T) 2.5 (on 131). Between like-charged cases that differ only in the ion or the ligand, the 2741 changes were off by 67% of their measured mean size, and 92% of the 1754 of a power of ten or more had the right sign. Within one oxidation state, the 2708 changes were off by 67% of their measured mean size, and 92% of the 1736 of a power of ten or more had the right sign. The check of ωB97M-V, whose marks were 2 powers of ten, 50% and 85%, was missed."], "members": [{"member": "Al", "note": "[Al(H₂O)₆]³⁺ + C₃H₆NO₂⁻ ⇌ [Al(C₃H₇NO₂)(OH)(H₂O)₄]²⁺ + H₂O.", "ωB97M-V": 5.3, "PBE0-D3(BJ)": 6.5, "r²SCAN-D4": 5.4, "CCSD(T)": 5.4}, {"member": "Fe", "note": "[Fe(H₂O)₆]³⁺ + C₃H₆NO₂⁻ ⇌ [Fe(C₃H₇NO₂)(OH)(H₂O)₄]²⁺ + H₂O.", "ωB97M-V": 11.0, "PBE0-D3(BJ)": 11.5, "r²SCAN-D4": 12.0}, {"member": "Ga", "note": "[Ga(H₂O)₆]³⁺ + C₃H₆NO₂⁻ ⇌ [Ga(C₃H₇NO₂)(OH)(H₂O)₄]²⁺ + H₂O.", "ωB97M-V": 8.1, "PBE0-D3(BJ)": 8.2, "r²SCAN-D4": 7.5, "CCSD(T)": 9.2}, {"member": "Ru", "note": "[Ru(H₂O)₆]³⁺ + C₃H₆NO₂⁻ ⇌ [Ru(C₃H₆NO₂)(H₂O)₄]²⁺ + 2 H₂O.", "ωB97M-V": 15.4, "PBE0-D3(BJ)": 17.0, "r²SCAN-D4": 16.4}, {"member": "In", "note": "[In(H₂O)₆]³⁺ + C₃H₆NO₂⁻ ⇌ [In(C₃H₇NO₂)(OH)(H₂O)₄]²⁺ + H₂O.", "ωB97M-V": 9.6, "PBE0-D3(BJ)": 9.7, "r²SCAN-D4": 10.1, "CCSD(T)": 10.9}, {"member": "Ce", "note": "[Ce(H₂O)₈]³⁺ + C₃H₆NO₂⁻ ⇌ [Ce(C₃H₆NO₂)(H₂O)₆]²⁺ + 2 H₂O.", "ωB97M-V": 2.9, "PBE0-D3(BJ)": 4.7, "r²SCAN-D4": 4.1}], "agreement": {"margin": 0.5, "all methods": {"on_each_member's_sign": {"agree": 6, "disagree": 0}, "on_each_pair's_order": {"agree": 15, "disagree": 0}}, "PBE0-D3(BJ) against ωB97M-V": {"on_each_member's_sign": {"agree": 6, "disagree": 0}, "on_each_pair's_order": {"agree": 15, "disagree": 0}, "mean_difference": 0.883, "mean_absolute_difference_as_percent_of_the_mean_size": 10.1, "mean_absolute_difference_in_changes_between_members_as_percent_of_their_mean_size": 16.9}, "r²SCAN-D4 against ωB97M-V": {"on_each_member's_sign": {"agree": 6, "disagree": 0}, "on_each_pair's_order": {"agree": 15, "disagree": 0}, "mean_difference": 0.533, "mean_absolute_difference_as_percent_of_the_mean_size": 8.4, "mean_absolute_difference_in_changes_between_members_as_percent_of_their_mean_size": 15.0}, "CCSD(T) against ωB97M-V": {"on_each_member's_sign": {"agree": 3, "disagree": 0}, "on_each_pair's_order": {"agree": 3, "disagree": 0}, "mean_difference": 0.833, "mean_absolute_difference_as_percent_of_the_mean_size": 10.9, "mean_absolute_difference_in_changes_between_members_as_percent_of_their_mean_size": 27.9}}}, {"quantity": "log₁₀ K of binding, with no outer waters", "methods_and_checks": ["Single points in def2-TZVPD and SMD water, with any CCSD(T) in a local approximation (DLPNO) and near its basis limit, on B3LYP-D4's structures and vibrations of the lowest forms that a learned potential proposed, at 25 °C. Each species' form was chosen by ωB97M-V, allowing for outer waters, and so needn't be its lowest without them, or in another method. Against 553 binding constants that were measured, or follow from measured constants, ωB97M-V's values with no outer waters were 9.3 powers of ten off on average (185% of their mean size), with a mean error of +9.3. The other methods' average misses were: PBE0-D3(BJ) 10.0, r²SCAN-D4 10.1, LC-ωPBE-D3(BJ) 10.4, CCSD(T) 9.1 (on 188). Between like-charged cases that differ only in the ion or the ligand, the 2741 changes were off by 121% of their measured mean size, and 93% of the 1754 of a power of ten or more had the right sign. Within one oxidation state, the 2708 changes were off by 120% of their measured mean size, and 93% of the 1736 of a power of ten or more had the right sign. The check of ωB97M-V, whose marks were 2 powers of ten, 50% and 85%, was missed."], "members": [{"member": "Al", "note": "[Al(H₂O)₆]³⁺ + C₃H₆NO₂⁻ ⇌ [Al(C₃H₇NO₂)(OH)(H₂O)₄]²⁺ + H₂O.", "ωB97M-V": 21.6, "PBE0-D3(BJ)": 22.9, "r²SCAN-D4": 22.8, "LC-ωPBE-D3(BJ)": 22.4, "CCSD(T)": 21.6}, {"member": "Fe", "note": "[Fe(H₂O)₆]³⁺ + C₃H₆NO₂⁻ ⇌ [Fe(C₃H₇NO₂)(OH)(H₂O)₄]²⁺ + H₂O.", "ωB97M-V": 24.9, "PBE0-D3(BJ)": 26.6, "r²SCAN-D4": 27.9, "LC-ωPBE-D3(BJ)": 26.5}, {"member": "Ga", "note": "[Ga(H₂O)₆]³⁺ + C₃H₆NO₂⁻ ⇌ [Ga(C₃H₇NO₂)(OH)(H₂O)₄]²⁺ + H₂O.", "ωB97M-V": 22.5, "PBE0-D3(BJ)": 23.8, "r²SCAN-D4": 24.2, "LC-ωPBE-D3(BJ)": 23.2, "CCSD(T)": 23.7}, {"member": "Ru", "note": "[Ru(H₂O)₆]³⁺ + C₃H₆NO₂⁻ ⇌ [Ru(C₃H₆NO₂)(H₂O)₄]²⁺ + 2 H₂O.", "ωB97M-V": 29.3, "PBE0-D3(BJ)": 31.2, "r²SCAN-D4": 31.2, "LC-ωPBE-D3(BJ)": 30.8}, {"member": "In", "note": "[In(H₂O)₆]³⁺ + C₃H₆NO₂⁻ ⇌ [In(C₃H₇NO₂)(OH)(H₂O)₄]²⁺ + H₂O.", "ωB97M-V": 19.2, "PBE0-D3(BJ)": 20.7, "r²SCAN-D4": 21.3, "LC-ωPBE-D3(BJ)": 19.9, "CCSD(T)": 20.4}, {"member": "Ce", "note": "[Ce(H₂O)₈]³⁺ + C₃H₆NO₂⁻ ⇌ [Ce(C₃H₆NO₂)(H₂O)₆]²⁺ + 2 H₂O.", "ωB97M-V": 9.6, "PBE0-D3(BJ)": 10.5, "r²SCAN-D4": 10.7, "LC-ωPBE-D3(BJ)": 10.3}], "agreement": {"margin": 0.5, "all methods": {"on_each_member's_sign": {"agree": 6, "disagree": 0}, "on_each_pair's_order": {"agree": 15, "disagree": 0}}, "PBE0-D3(BJ) against ωB97M-V": {"on_each_member's_sign": {"agree": 6, "disagree": 0}, "on_each_pair's_order": {"agree": 15, "disagree": 0}, "mean_difference": 1.43, "mean_absolute_difference_as_percent_of_the_mean_size": 6.8, "mean_absolute_difference_in_changes_between_members_as_percent_of_their_mean_size": 5.5}, "r²SCAN-D4 against ωB97M-V": {"on_each_member's_sign": {"agree": 6, "disagree": 0}, "on_each_pair's_order": {"agree": 15, "disagree": 0}, "mean_difference": 1.83, "mean_absolute_difference_as_percent_of_the_mean_size": 8.7, "mean_absolute_difference_in_changes_between_members_as_percent_of_their_mean_size": 10.6}, "LC-ωPBE-D3(BJ) against ωB97M-V": {"on_each_member's_sign": {"agree": 6, "disagree": 0}, "on_each_pair's_order": {"agree": 15, "disagree": 0}, "mean_difference": 1.0, "mean_absolute_difference_as_percent_of_the_mean_size": 4.7, "mean_absolute_difference_in_changes_between_members_as_percent_of_their_mean_size": 6.0}, "CCSD(T) against ωB97M-V": {"on_each_member's_sign": {"agree": 3, "disagree": 0}, "on_each_pair's_order": {"agree": 3, "disagree": 0}, "mean_difference": 0.8, "mean_absolute_difference_as_percent_of_the_mean_size": 3.8, "mean_absolute_difference_in_changes_between_members_as_percent_of_their_mean_size": 36.4}}}, {"quantity": "the product's shortest bond from the centre to that ligand, in Å", "methods_and_checks": ["B3LYP-D4 in C-PCM water, with no outer waters. Each species' form was chosen by ωB97M-V, allowing for outer waters, and so needn't be its lowest without them, or in another method."], "members": [{"member": "Al", "note": "In [Al(C₃H₇NO₂)(OH)(H₂O)₄]²⁺.", "B3LYP-D4": 1.864}, {"member": "Fe", "note": "In [Fe(C₃H₇NO₂)(OH)(H₂O)₄]²⁺.", "B3LYP-D4": 2.042}, {"member": "Ga", "note": "In [Ga(C₃H₇NO₂)(OH)(H₂O)₄]²⁺.", "B3LYP-D4": 1.962}, {"member": "Ru", "note": "In [Ru(C₃H₆NO₂)(H₂O)₄]²⁺.", "B3LYP-D4": 1.968}, {"member": "In", "note": "In [In(C₃H₇NO₂)(OH)(H₂O)₄]²⁺.", "B3LYP-D4": 2.159}, {"member": "Ce", "note": "In [Ce(C₃H₆NO₂)(H₂O)₆]²⁺.", "B3LYP-D4": 2.535}]}]}